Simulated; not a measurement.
{"formula": "Nb3Mo2Fe", "space_group": "Cmmm", "property": "relaxed structure and formation energy", "method": {"name": "r²SCAN", "program": "dft", "known_error": "On magnetic metals in our tests, it missed measured formation enthalpies by 0.08 eV per atom and volumes by 2% on average. Its competing phases and elements may have used any of our builds. Put on one zero, their energies agreed within 0.13 meV per atom in nine of ten, but about one magnetic run in fifty ended in another state."}, "notes": ["A learned potential took the relaxation's first steps, and DFT finished it. No distortion of lower symmetry was looked for, except any that an order of spins or orbitals brings, so the crystal may be unstable against one.", "The hull is built from a list of measured and predicted phases of these elements, in the same method. Most of those were relaxed by a learned potential and then loosely by DFT, which in a few left the potential's cell as it was.", "In our tests the cohesive energies of 22 transition metals missed by 0.4 eV per atom on average, and a compound carries its elements' errors in proportion.", "The states at the Fermi level are averaged over about 0.1 eV.", "A label such as Nb1 counts that element's sites, in the structure's order.", "The formation energy is relative to bcc Nb, bcc Mo and ferromagnetic bcc Fe.", "Our list of phases has no other structure of this formula, so none was compared.", "r²SCAN puts the magnetic metals Cr, Fe and Co too low in energy beside many of their compounds, so one that has been made can seem unstable, most of all where that element is among its competing phases. In our tests, the formation energies of CoSb, Co₂P, Zr₂Co, HfCo₂, FeGe, FeSi and Cr₃Si lay about 0.1 to 0.2 eV per atom above measured ones, but those of Pt's alloys with Cr or Fe (CrPt₃, FePt, FePt₃ and Fe₃Pt) lay about as far below.", "r²SCAN can give a metal moments that are too large, or that the real one lacks, and can choose the wrong order."], "structure": {"cell": {"a": 4.512, "b": 13.553, "c": 6.325}, "sites": [["Nb", "4k", 0, 0, 0.2509], ["Nb", "8n", 0, 0.3326, 0.2525], ["Mo", "2b", 0.5, 0, 0], ["Mo", "2c", 0.5, 0, 0.5], ["Mo", "4i", 0, 0.1674, 0], ["Fe", "4j", 0, 0.1671, 0.5]], "relaxed_in": "r²SCAN", "before_relaxation": {"source": "a calculated one from the Alexandria database", "space_group": "Cmmm", "cell": {"a": 4.523, "b": 13.591, "c": 6.346}, "sites": [["Nb", "4k", 0, 0, 0.252], ["Nb", "8n", 0, 0.3318, 0.2545], ["Mo", "2b", 0.5, 0, 0], ["Mo", "2c", 0.5, 0, 0.5], ["Mo", "4i", 0, 0.1673, 0], ["Fe", "4j", 0, 0.1666, 0.5]]}}, "values": {"formation_energy_eV_per_atom": -0.04, "energy_above_hull_meV_per_atom": 60, "cohesive_energy_eV_per_atom": 5.91, "band_gap_eV": 0.0, "states_at_fermi_level_per_eV_per_atom": 0.62, "unenhanced_sommerfeld_coefficient_mJ_per_K2_per_mol_of_atoms": 1.46, "density_g_per_cm3": 9.04, "volume_Å3_per_atom": 16.12, "magnetic_order": "ferromagnetic", "kind_of_order_is_decided_in_this_method": true, "net_moment_μB_per_formula_unit": 1.33, "dimensions_of_bonding": 3, "is_polar": false, "nearest_neighbours_Å": {"Nb–Fe": 2.74, "Nb–Mo": 2.75}, "neighbours": {"Nb1": "6 Mo (2 at 2.75, 2 at 2.76 and 2 at 2.77 Å), 2 Fe at 2.76 Å and 6 Nb (1 at 3.15, 1 at 3.17 and 4 at 3.20 Å)", "Nb2": "3 Fe (1 at 2.74 and 2 at 2.75 Å), 5 Mo (1 at 2.75, 3 at 2.76 and 1 at 2.77 Å) and 6 Nb at 3.13 to 3.20 Å", "Mo1": "8 Nb (4 at 2.76 and 4 at 2.77 Å) and 6 Mo (2 at 3.16 and 4 at 3.20 Å)", "Mo2": "8 Nb (4 at 2.75 and 4 at 2.76 Å), 2 Mo at 3.16 Å and 4 Fe at 3.20 Å", "Mo3": "8 Nb (2 at 2.75, 4 at 2.76 and 2 at 2.77 Å), 2 Fe at 3.16 Å and 4 Mo (2 at 3.18 and 2 at 3.20 Å)", "Fe": "8 Nb (2 at 2.74, 4 at 2.75 and 2 at 2.76 Å), 4 Mo (2 at 3.16 and 2 at 3.20 Å) and 2 Fe at 3.18 Å"}, "lowest_mixture_of_other_formulas": [{"formula": "Nb5Mo4", "space_group": "P-3m1", "share_of_atoms": 0.75, "formation_energy_eV_per_atom": -0.125, "structure_is_by_analogy": true}, {"formula": "Nb6Fe7", "space_group": "R-3m", "share_of_atoms": 0.141, "formation_energy_eV_per_atom": -0.033, "structure_is_from": "the Materials Project"}, {"formula": "NbFe5", "space_group": "F-43m", "share_of_atoms": 0.109, "formation_energy_eV_per_atom": -0.019, "structure_is_from": "Alexandria"}], "energy_above_that_mixture_meV_per_atom": 60}, "run_times": {"relaxation_and_ground_state": ["The learned potential PET-OMat, first guess at the structure, which DFT may not use (12 atoms): 7 s on 4 vCPUs (Intel Xeon).", "r²SCAN single point, 4 runs (12 atoms): from 9 s (216 k-points, light settings) to 63 s (216 k-points, spin-polarised, light settings) on 4 vCPUs, summing to 2.3 min.", "r²SCAN single point, 22 runs (spin-polarised): from 12 s (12 atoms, 240 k-points, light settings) to 2.0 min (48 atoms, 150 k-points) on 16 vCPUs (AMD EPYC), summing to 10 min.", "r²SCAN relaxation, 5 runs (spin-polarised): from 47 s (24 atoms, 96 k-points, 5 steps) to 2.8 min (48 atoms, 150 k-points, 4 steps) on 16 vCPUs, summing to 7.1 min.", "r²SCAN single point (12 atoms, 192 k-points, spin-polarised, light settings): 16 s on 16 vCPUs (AMD EPYC).", "r²SCAN single point with band energies (12 atoms, 600 k-points, bands at 214 k-points, spin-polarised): 38 s on 16 vCPUs (AMD EPYC).", "Together these used 5.0 vCPU-hours."]}}